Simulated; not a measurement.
{"material": "Cu₂WS₄ on InSe", "family": "stacked monolayers of unlike semiconductors", "design": {"first": "InSe", "second": "Cu2WS4"}, "what": "The band offsets of one monolayer on another. The barrier for an electron is the second sheet's conduction edge less the first's, and for a hole the first's valence edge less the second's. Where a sheet's two faces are of different elements, the one named last faces the other sheet. A polar sheet's free structure may be given either way up. No sheet's stability was tested. Structures are Cartesian, in Å.", "method": "Each free sheet is relaxed in r²SCAN+rVV10 within its structure type, after a rough relaxation in PBEsol. Its band edges against the vacuum are HSE06's, with r²SCAN's shift by spin–orbit coupling. A slightly strained common cell, relaxed in r²SCAN+rVV10, adds the dipole that joining makes. It stands for a twisted or incommensurate stack, on which the spacing and binding depend. The sheets' mixing of states and screening of each other are left out, as are excitons, and an alloy is one ordered cell. All is in VASP, without spin polarisation.", "check_against_measurements": {"summary": "No barrier for electrons was scored against a measurement in this family. Five between dichalcogenides of Mo, W or Pt were missed by 0.07 eV on average (Baranowski 2017, Li 2021, Catanzaro 2023, Zhao 2024, Zhang 2025). The one that was found for another sheet, from MoS₂ into BN, is converted from two measurements for holes that disagree (Xing 2020, Huberich 2026), and the calculation is 1.3 eV under their mean. The barrier for holes failed its check, mostly through doubtful measurements that it missed by up to 2.8 eV, as from WSe₂ into SnS₂ (Zribi 2019). It was 0.4 to 0.5 eV too small into BN from three dichalcogenides (Ulstrup 2019, Sushko 2020, Magorrian 2022), and 0.4 too large from MoSe₂ into PbI₂ (Xiao 2020). From WS₂ into GaS it is 0.97 eV, against 0.58 for stoichiometric GaS and 0.92 for a sulphur-poor film (Lu 2021). The least change below is a guess from those misses. No binding energy was checked.", "properties": {"barrier for electrons": {"bar": "unchecked", "least_change_taken_as_resolved": "0.6 eV"}}, "failed": {"barrier for holes": "an error in a change of 1.12 eV, against a bar of 0.35 and 1.07 for predicting no change, mostly through three doubtful measurements among nine"}}, "caution": "Some of these results are doubtful; see the notes after them.", "first": {"name": "InSe", "formula": "InSe", "structure_type": "like GaSe, with pairs of bonded cations", "edges_against_the_facing_vacuum_eV": {"r2SCAN": {"valence": -6.247, "conduction": -4.191}, "HSE06": {"valence": -6.51, "conduction": -4.098}, "HSE06_with_spin_orbit_shift": {"valence": -6.481, "conduction": -4.092}}, "edges_in_this_cell's_zone": ["0.26 Å⁻¹ from Γ", "Γ"], "gap_eV": 2.388, "least_direct_gap_eV": 2.426, "vacuum_rise_from_far_to_facing_side_eV": 0.0, "before_relaxing": {"symbols": ["Se", "In", "In", "Se"], "cell": [[4.0348, 0.0, 0.0], [-2.0174, 3.494239, 0.0], [0.0, 0.0, 19.238218]], "positions": [[0.0, 2.329493, 7.0], [0.0, 0.0, 8.199109], [0.0, 0.0, 11.039109], [0.0, 2.329493, 12.238218]]}, "relaxed": {"symbols": ["Se", "In", "In", "Se"], "cell": [[4.011502, 0.0, 0.0], [-2.005751, 3.474063, 0.0], [0.0, 0.0, 19.338105]], "positions": [[-0.0, 2.316042, 7.0], [-0.0, 0.0, 8.276036], [-0.0, 0.0, 11.062069], [-0.0, 2.316042, 12.338105]]}}, "second": {"name": "Cu2WS4", "formula": "Cu2WS4", "structure_type": "tetrahedra that share edges", "edges_against_the_facing_vacuum_eV": {"r2SCAN": {"valence": -5.864, "conduction": -4.085}, "HSE06": {"valence": -6.38, "conduction": -3.859}, "HSE06_with_spin_orbit_shift": {"valence": -6.376, "conduction": -3.891}}, "edges_in_this_cell's_zone": ["0.82 Å⁻¹ from Γ", "0.06 Å⁻¹ from Γ"], "gap_eV": 2.485, "least_direct_gap_eV": 2.894, "vacuum_rise_from_far_to_facing_side_eV": 0.0, "before_relaxing": {"symbols": ["Cu", "S", "S", "W", "S", "S", "Cu"], "cell": [[5.444, 0.0, 0.0], [0.0, 5.444, 0.0], [0.0, 0.0, 16.394408]], "positions": [[2.722, 0.0, 8.197204], [1.296216, 1.296216, 7.0], [4.147784, 1.296216, 9.394408], [0.0, 0.0, 8.197204], [1.296216, 4.147784, 9.394408], [4.147784, 4.147784, 7.0], [0.0, 2.722, 8.197204]]}, "relaxed": {"symbols": ["Cu", "S", "S", "W", "S", "S", "Cu"], "cell": [[5.394878, 0.0, 0.0], [0.0, 5.394878, 0.0], [0.0, 0.0, 16.58232]], "positions": [[2.697439, 0.0, 8.29116], [1.288428, 1.288428, 7.0], [4.10645, 1.288428, 9.58232], [0.0, 0.0, 8.29116], [1.288428, 4.10645, 9.58232], [4.10645, 4.10645, 7.0], [0.0, 2.697439, 8.29116]]}}, "alignment": "type II, with electrons in InSe and holes in Cu₂WS₄, 2.26 eV apart", "barriers_from_first_into_second_eV": {"electron": 0.22, "hole": -0.124}, "stack": {"principal_strains": [[0.0032, -0.0157], [0.0164, -0.0032]], "spacing_A": 3.303, "rigid_binding_meV_per_A2": 11.47, "rise_of_second_sheet_by_the_dipole_eV": 0.019, "before_relaxing": {"symbols": ["Se", "In", "In", "Se", "Se", "In", "In", "Se", "Se", "In", "In", "Se", "Se", "In", "In", "Se", "Se", "In", "In", "Se", "Se", "In", "In", "Se", "Se", "In", "In", "Se", "Se", "In", "In", "Se", "Se", "In", "In", "Se", "Se", "In", "In", "Se", "Se", "In", "In", "Se", "Se", "In", "In", "Se", "Se", "In", "In", "Se", "Se", "In", "In", "Se", "Se", "In", "In", "Se", "Cu", "S", "S", "W", "S", "S", "Cu", "Cu", "S", "S", "W", "S", "S", "Cu", "Cu", "S", "S", "W", "S", "S", "Cu", "Cu", "S", "S", "W", "S", "S", "Cu", "Cu", "S", "S", "W", "S", "S", "Cu", "Cu", "S", "S", "W", "S", "S", "Cu", "Cu", "S", "S", "W", "S", "S", "Cu"], "cell": [[12.048919, 0.0, 0.0], [2.209449, 17.132347, 0.0], [0.0, 0.0, 25.259425]], "positions": [[10.107865, 5.710782, 7.0], [12.129438, 6.852939, 8.276036], [12.129438, 6.852939, 11.062069], [10.107865, 5.710782, 12.338105], [8.059452, 2.284313, 7.0], [10.081025, 3.426469, 8.276036], [10.081025, 3.426469, 11.062069], [8.059452, 2.284313, 12.338105], [8.220489, 15.99019, 7.0], [8.032613, 0.0, 8.276036], [8.032613, 0.0, 11.062069], [8.220489, 15.99019, 12.338105], [10.188383, 12.563721, 7.0], [12.209956, 13.705877, 8.276036], [12.209956, 13.705877, 11.062069], [10.188383, 12.563721, 12.338105], [8.139971, 9.137251, 7.0], [10.161544, 10.279408, 8.276036], [10.161544, 10.279408, 11.062069], [8.139971, 9.137251, 12.338105], [6.091558, 5.710782, 7.0], [8.113131, 6.852939, 8.276036], [8.113131, 6.852939, 11.062069], [6.091558, 5.710782, 12.338105], [4.043146, 2.284313, 7.0], [6.064719, 3.426469, 8.276036], [6.064719, 3.426469, 11.062069], [4.043146, 2.284313, 12.338105], [4.204183, 15.99019, 7.0], [4.016306, 0.0, 8.276036], [4.016306, 0.0, 11.062069], [4.204183, 15.99019, 12.338105], [6.172077, 12.563721, 7.0], [8.19365, 13.705877, 8.276036], [8.19365, 13.705877, 11.062069], [6.172077, 12.563721, 12.338105], [4.123664, 9.137251, 7.0], [6.145237, 10.279408, 8.276036], [6.145237, 10.279408, 11.062069], [4.123664, 9.137251, 12.338105], [2.075252, 5.710782, 7.0], [4.096825, 6.852939, 8.276036], [4.096825, 6.852939, 11.062069], [2.075252, 5.710782, 12.338105], [12.075759, 2.284313, 7.0], [2.048412, 3.426469, 8.276036], [2.048412, 3.426469, 11.062069], [12.075759, 2.284313, 12.338105], [12.236796, 15.99019, 7.0], [0.0, 0.0, 8.276036], [0.0, 0.0, 11.062069], [12.236796, 15.99019, 12.338105], [2.15577, 12.563721, 7.0], [4.177343, 13.705877, 8.276036], [4.177343, 13.705877, 11.062069], [2.15577, 12.563721, 12.338105], [12.156277, 9.137251, 7.0], [2.128931, 10.279408, 8.276036], [2.128931, 10.279408, 11.062069], [12.156277, 9.137251, 12.338105], [9.79173, 13.631129, 16.968265], [10.496113, 11.822873, 18.259425], [7.963656, 13.101317, 15.677105], [12.215823, 12.40739, 16.968265], [9.267258, 9.265986, 15.677105], [6.734801, 10.54443, 18.259425], [11.03955, 9.959912, 16.968265], [7.439184, 8.736173, 16.968265], [8.143568, 6.927917, 18.259425], [5.611111, 8.206361, 15.677105], [9.863278, 7.512434, 16.968265], [6.914712, 4.37103, 15.677105], [4.382255, 5.649473, 18.259425], [8.687005, 5.064956, 16.968265], [5.086639, 3.841217, 16.968265], [5.791022, 2.032961, 18.259425], [3.258565, 3.311404, 15.677105], [7.510732, 2.617478, 16.968265], [6.771616, 16.60842, 15.677105], [2.02971, 0.754517, 18.259425], [6.33446, 0.17, 16.968265], [4.943543, 16.078607, 16.968265], [5.647926, 14.270351, 18.259425], [3.115469, 15.548795, 15.677105], [7.367636, 14.854868, 16.968265], [4.419071, 11.713464, 15.677105], [13.935533, 12.991908, 18.259425], [6.191364, 12.40739, 16.968265], [2.590997, 11.183651, 16.968265], [3.295381, 9.375395, 18.259425], [12.811843, 10.653839, 15.677105], [5.015091, 9.959912, 16.968265], [2.066526, 6.818508, 15.677105], [11.582988, 8.096951, 18.259425], [3.838818, 7.512434, 16.968265], [12.287371, 6.288695, 16.968265], [0.942836, 4.480439, 18.259425], [10.459297, 5.758882, 15.677105], [2.662545, 5.064956, 16.968265], [11.762899, 1.923552, 15.677105], [9.230442, 3.201995, 18.259425], [1.486273, 2.617478, 16.968265], [9.934826, 1.393739, 16.968265], [12.848659, 16.717829, 18.259425], [8.106752, 0.863926, 15.677105], [0.31, 0.17, 16.968265], [11.619803, 14.160942, 15.677105], [9.087346, 15.439386, 18.259425], [13.392096, 14.854868, 16.968265]]}, "relaxed": {"symbols": ["Se", "In", "In", "Se", "Se", "In", "In", "Se", "Se", "In", "In", "Se", "Se", "In", "In", "Se", "Se", "In", "In", "Se", "Se", "In", "In", "Se", "Se", "In", "In", "Se", "Se", "In", "In", "Se", "Se", "In", "In", "Se", "Se", "In", "In", "Se", "Se", "In", "In", "Se", "Se", "In", "In", "Se", "Se", "In", "In", "Se", "Se", "In", "In", "Se", "Se", "In", "In", "Se", "Cu", "S", "S", "W", "S", "S", "Cu", "Cu", "S", "S", "W", "S", "S", "Cu", "Cu", "S", "S", "W", "S", "S", "Cu", "Cu", "S", "S", "W", "S", "S", "Cu", "Cu", "S", "S", "W", "S", "S", "Cu", "Cu", "S", "S", "W", "S", "S", "Cu", "Cu", "S", "S", "W", "S", "S", "Cu"], "cell": [[12.048919, 0.0, 0.0], [2.209449, 17.132347, 0.0], [0.0, 0.0, 25.240579]], "positions": [[10.112146, 5.719543, 7.001074], [12.124481, 6.844514, 8.289546], [12.127129, 6.847414, 11.06839], [10.107049, 5.717325, 12.33762], [8.064054, 2.290672, 7.0], [10.074355, 3.419716, 8.287713], [10.071692, 3.417513, 11.06236], [8.06847, 2.296744, 12.359678], [8.226935, 15.996673, 7.000791], [8.027999, -0.006393, 8.291059], [8.029628, -0.007615, 11.073945], [8.2333, 15.996321, 12.365383], [10.193299, 12.570486, 7.002362], [12.202711, 13.69956, 8.29138], [12.203212, 13.696428, 11.078862], [10.194149, 12.566745, 12.373676], [8.145204, 9.145356, 7.002082], [10.156523, 10.272039, 8.292387], [10.156679, 10.272201, 11.077567], [8.135088, 9.142549, 12.356573], [6.096182, 5.718206, 7.001017], [8.106311, 6.846229, 8.288802], [8.099939, 6.847285, 11.066097], [6.092231, 5.721825, 12.365349], [4.050301, 2.291507, 7.000137], [6.060155, 3.419156, 8.290765], [6.062034, 3.420502, 11.074412], [4.053286, 2.284735, 12.35863], [4.209469, 15.997185, 7.002381], [4.012828, -0.006558, 8.289765], [4.01517, -0.009314, 11.068509], [4.219818, 16.0008, 12.357272], [6.178759, 12.571227, 7.00131], [8.187676, 13.700364, 8.293238], [8.188986, 13.697997, 11.077494], [6.177493, 12.570858, 12.366777], [4.128031, 9.144504, 7.001791], [6.139448, 10.273533, 8.290342], [6.135525, 10.272234, 11.072615], [4.121471, 9.145585, 12.369295], [2.081409, 5.717857, 7.001772], [4.090635, 6.846488, 8.2932], [4.089864, 6.848044, 11.07512], [2.078857, 5.707433, 12.353775], [12.08172, 2.290771, 7.00094], [2.044951, 3.417328, 8.288376], [2.049165, 3.41763, 11.06396], [12.085865, 2.297674, 12.339609], [12.243039, 15.997317, 7.002095], [-0.004758, -0.006079, 8.293471], [-0.00435, -0.010408, 11.075009], [12.245523, 16.001275, 12.371927], [2.160109, 12.572004, 7.002156], [4.17205, 13.697095, 8.290463], [4.170748, 13.696081, 11.075144], [2.159653, 12.573324, 12.37636], [12.162022, 9.144542, 7.00166], [2.122971, 10.273232, 8.290865], [2.122413, 10.273759, 11.07729], [12.15867, 9.137174, 12.368755], [9.793556, 13.632933, 16.957083], [10.487145, 11.821529, 18.233139], [7.958898, 13.126264, 15.656556], [12.214757, 12.408683, 16.946194], [9.282437, 9.243801, 15.665463], [6.742181, 10.547588, 18.232618], [11.035254, 9.964213, 16.960637], [7.440784, 8.733107, 16.96007], [8.135345, 6.925367, 18.236853], [5.607973, 8.228411, 15.657539], [9.866995, 7.513918, 16.958722], [6.926066, 4.341241, 15.655854], [4.392969, 5.651133, 18.235949], [8.690792, 5.060722, 16.960857], [5.086041, 3.843863, 16.959515], [5.780929, 2.031172, 18.234654], [3.247653, 3.343143, 15.659373], [7.510395, 2.615064, 16.951087], [6.773168, 16.589103, 15.662372], [2.04166, 0.754372, 18.235712], [6.336457, 0.173856, 16.961801], [4.942476, 16.077237, 16.958346], [5.64295, 14.265063, 18.231971], [3.097769, 15.565817, 15.668709], [7.367053, 14.855516, 16.944152], [4.425101, 11.6873, 15.652591], [1.893138, 12.995325, 18.232836], [6.182338, 12.406995, 16.957492], [2.592206, 11.185096, 16.958552], [3.290245, 9.375527, 18.231917], [12.802392, 10.678599, 15.659574], [5.017271, 9.959794, 16.944524], [2.073791, 6.804654, 15.673164], [11.594547, 8.103915, 18.240579], [3.840953, 7.514793, 16.960442], [12.289577, 6.292193, 16.968913], [0.934308, 4.476501, 18.235983], [10.460338, 5.777848, 15.68527], [2.661628, 5.069255, 16.954491], [11.766637, 1.901158, 15.684605], [9.237819, 3.203309, 18.234767], [1.498807, 2.615953, 16.962568], [9.93004, 1.390159, 16.963358], [12.83447, 16.712176, 18.24012], [8.097499, 0.882424, 15.664381], [0.306981, 0.166024, 16.959529], [11.627378, 14.139948, 15.656177], [9.092495, 15.442326, 18.232642], [13.385308, 14.853261, 16.962899]]}}, "notes_on_the_results": {"warnings": ["One barrier is too near zero for this method to settle the type of alignment."]}, "run_times": ["r²SCAN+rVV10 relaxation of a free sheet in VASP, on 8×8 k-points (4 atoms): 367 s on 16 vCPUs (AMD EPYC).", "r²SCAN and HSE06 bands of a free sheet in VASP, on 12×12 k-points (4 atoms): 353 s on 16 vCPUs (AMD EPYC).", "r²SCAN bands of a free sheet with spin–orbit coupling in VASP, on 24×24 k-points (4 atoms): 667 s on 16 vCPUs (AMD EPYC).", "r²SCAN+rVV10 relaxation of a free sheet in VASP, on 6×6 k-points (7 atoms): 570 s on 16 vCPUs (AMD EPYC).", "r²SCAN and HSE06 bands of a free sheet in VASP, on 10×10 k-points (7 atoms): 1,432 s on 16 vCPUs (AMD EPYC).", "r²SCAN bands of a free sheet with spin–orbit coupling in VASP, on 20×20 k-points (7 atoms): 1,313 s on 16 vCPUs (Intel Xeon).", "r²SCAN+rVV10 search for the stack's spacing in VASP, on 2×2 k-points (109 atoms): 3,917 s on 60 vCPUs (AMD EPYC).", "r²SCAN+rVV10 relaxation of the stack in VASP, on 2×2 k-points (109 atoms): 7,720 s on 60 vCPUs (AMD EPYC).", "r²SCAN+rVV10 energy and dipole of the stack in VASP, on 2×2 k-points (109 atoms): 1,667 s on 60 vCPUs (AMD EPYC).", "r²SCAN+rVV10 energy and dipole of the stack's lower sheet in VASP, on 2×2 k-points (60 atoms): 1,045 s on 60 vCPUs (AMD EPYC).", "r²SCAN+rVV10 energy and dipole of the stack's upper sheet in VASP, on 2×2 k-points (49 atoms): 465 s on 60 vCPUs (Intel Xeon)."]}